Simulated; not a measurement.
{"formula": "CeFe4Al8", "space_group": "I4/mmm", "property": "optical response and colour of a metal", "method": {"name": "r²SCAN", "program": "dft", "known_error": "In our tests on 21 metals, its reflectance near 633 nm missed the measured one by 4 percentage points in the median, but by 19 to 28 in copper, TiN and AuAl₂, and in an earlier test by 38 in VN."}, "notes": ["The spectrum is that of independent particles, without local fields or spin–orbit coupling. The free electrons' damping isn't calculated, but taken as 0.1 eV. The transitions between bands are smeared by 0.1 eV, and their lifetimes, which would smooth peaks and dips, are left out.", "A reflectance is a flat surface's at normal incidence, and the colour is that of its mirror reflection in daylight. They and ε are means over polarisations. The film is free-standing and has that mean ε, and the sunlight is AM1.5G. The sphere is far smaller than the wavelength, and a value for a range is a mean over photon energy.", "These are the figures of the magnetic order that is given, and can change much with that order. The plasma energy and colour can be far off if the moments are false. Correlation, which makes the electrons of a narrow f band heavier, is left out, so the real plasma energies are probably lower. r²SCAN misplaces the f levels of Ce, so the transitions from or to them are unreliable.", "The lowest plasmon is taken as the first energy at which ε₁ rises through zero with an ε₂ under 2, or under 5 if that zero is sharp. The strongest peak of energy loss can lie far higher. Over 8 eV ε₁ often grazes zero, so the plasmon can be many eV wide, and another zero could have counted. Its energy hasn't been tested against measurement.", "The remaining notes are on the crystal's structure and ground state.", "r²SCAN leaves the 4f electron of trivalent Ce at the Fermi level, which can make an insulator a metal. A partly filled 4f shell has several states in r²SCAN, and a calculation can end in one that is up to 0.1 eV per atom above the lowest.", "r²SCAN can give a metal moments that are too large, or that the real one lacks, and can choose the wrong order."], "structure": {"cell": {"a": 8.799, "c": 4.982}, "sites": [["Ce", "2a", 0, 0, 0], ["Fe", "8f", 0.25, 0.25, 0.25], ["Al", "8i", 0.3451, 0, 0], ["Al", "8j", 0.2769, 0.5, 0]], "relaxed_in": "r²SCAN", "starting_structure": "a calculated one from the Materials Project"}, "values": {"unscreened_plasma_energy_of_free_electrons_eV": 2.32, "least_unscreened_plasma_energy_over_polarisations_eV": 2.27, "polarisation_of_plasmon_and_onset": "none, as they are those of the mean ε", "lowest_plasmon_eV": 16.74, "interband_onset_eV": null, "reflectance_percent": {"450 nm": 50, "550 nm": 52, "633 nm": 55, "650 nm": 55}, "permittivity_at_633_nm": {"ε1": 1.9, "ε2": 23}, "interband_ε2": {"0.5 eV": 53, "0.75 eV": 49, "1 eV": 46, "1.25 eV": 36, "1.5 eV": 28, "2 eV": 23, "3 eV": 16, "5 eV": 13}, "colour_CIELAB": {"L*": 78, "a*": 1, "b*": 3, "C*": 3}, "sunlight_absorbed_by_an_opaque_piece_percent": 43, "daylight_through_a_10_nm_film_percent": 22, "width_of_hyperbolic_range_eV": 0.0, "absorption_of_a_small_sphere_in_water_um2_per_um3": {"400 to 700 nm": 13, "700 to 1350 nm": 4.4}, "mean_interband_ε2_from_800_to_2500_nm": 42}, "ground_state": {"method": "r²SCAN", "program": "dft", "energy_above_hull_meV_per_atom": 0, "magnetic_order": "ferrimagnetic"}, "notes_on_the_results": {"notes": ["The free electrons' plasma energy is 2.32 eV (2.3 across c and 2.4 along c). The mean ε₁ first rises through zero at 0.33 eV, but with an ε₂ of 76 that is too damped to count as a plasmon. The lowest zero that is sharp, or has little loss, is the plasmon at 16.74 eV.", "The mean ε₂ of the transitions between bands is already over 1 at 0.3 eV, the lowest energy that is looked at, so no onset is given. A clear window, in which it stays under 1 just above the plasmon, is looked for only where the plasmon lies under 5 eV.", "At 633 nm, by axis, ε is −0.98 + 23i across c and 7.6 + 22i along c. Depending on the polarisation, it reflects 57% across c and 51% along c, a contrast of 6 points.", "The absorption of a small sphere of it in water has no strong, clear peak between 0.5 and 5 eV, but rises to 40 μm² per μm³ by 5 eV. The sphere's plasmon needs ε₁ near −3.5 and a small ε₂.", "From 1.20 eV to 2.39 eV, ε₁ is negative for one polarisation and positive for another, and that is the widest of several such stretches. But to count as hyperbolic it has to be larger in size than ε₂ in both, and no such range is 0.05 eV wide. Within that stretch it comes nearest at 2.08 eV, where ε is −1.3 + 21i across c and 5.8 + 22i along c."]}, "run_times": {"this_property": ["r²SCAN single point with independent-particle optics (13 atoms, 500 k-points, 91 empty bands, spin-polarised): 15 min on 16 vCPUs (AMD EPYC)."]}}